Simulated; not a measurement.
{"material": "amorphous Si₇₉B₂₁ oxynitride with 24% N", "family": "silicate glasses and oxynitrides", "design": {"base": "Si", "second": "B", "second_percent": 21, "third": null, "third_percent": 0, "fourth": null, "fourth_percent": 0, "nitrogen": 24}, "nominal_atomic_percent": {"B": 7.8, "N": 15.08, "O": 47.77, "Si": 29.35}, "method": "One cell of this glass, which learned potentials quenched from the melt and DFT then relaxed. One cell's values scatter about the glass's. Springs kept the hot anions from pairing. So fast a quench leaves more disorder than a real glass has, and the composition may really crystallise or unmix. VASP then calculated the cells in r²SCAN+rVV10 at one k-point, without spin. A cell counts as relaxed if no force is over 0.15 eV/Å. A learned potential proposes how the ions follow a strain or a field, and directions in which it slides are pinned. That can leave one cell's modulus a fifth too high. The moduli are Voigt's averages, an upper bound. Neighbours are counted within 1.32 times the cation's usual distance to its three nearest anions, and their means are over the cations. The mean bond length averages each kind of bond's median. The formation energy is from the elements' crystals and molecules, whose runs had their own cutoff and k-meshes, with no correction. The electrons' responses are plain r²SCAN's. The spectrum is of independent electrons on a finer mesh, with the empty bands raised by HSE06's shift. Tauc's line is fitted where α is 30,000 to 200,000 per cm, and no gap is given where it ends well below the cells' lowest transitions. The index is at 633 nm, from ε∞ in a finite field, with that spectrum's dispersion.", "check_against_measurements": {"summary": "Against measurements on dense films and bulk glasses of oxides and oxynitrides, this method's mean error, and its root-mean-square error in a change, were: density 1% low and 5% (45 cases); Young's modulus 18% low and 21% (29 cases); index 1% high and 3% (34 cases); dielectric constant κ 3% low and 37% (76 cases); Tauc gap 13% low and 23% (31 cases, and 1 with no value). Over amorphous materials of all sorts, they were 1% high and 2% for 50 bond lengths, and 1% high and 13% for 53 coordination numbers. No formation energy or thermal conductivity was compared.", "properties": {"density": {"bar": "met", "least_change_taken_as_resolved": "12%"}, "Young's modulus": {"bar": "missed, with an error in a change of 21% (23% among films), against a bar of 11% and 64% for predicting no change", "least_change_taken_as_resolved": "26%"}, "refractive index": {"bar": "missed, with an error in a change of 4.1% among films, against a bar of 3.5% and 19% for predicting no change", "least_change_taken_as_resolved": "7%"}, "dielectric constant κ": {"bar": "missed, with an error in a change of 37% (45% among films), against a bar of 15% and 90% for predicting no change", "least_change_taken_as_resolved": "57%"}, "Tauc gap": {"bar": "missed, with an error in a change of 23%, against a bar of 9% and 39% for predicting no change", "least_change_taken_as_resolved": "26%"}, "mean bond length": {"bar": "missed, with an error in a change of 2.7% among films, against a bar of 2% and 22% for predicting no change", "least_change_taken_as_resolved": "4%"}, "mean coordination number": {"bar": "missed, with an error in a change of 13% (15% among films), against a bar of 10% and 69% for predicting no change", "least_change_taken_as_resolved": "17%"}}}, "caution": "Some of these results are doubtful; see the notes after them.", "atoms_in_the_cell": {"B": 8, "N": 16, "O": 48, "Si": 30}, "density_g_per_cm3": 2.18, "youngs_modulus_gpa": 74.717, "mean_coordination": 3.763, "mean_bond_length_angstrom": 1.619, "formation_energy_ev_per_atom": -2.286, "bulk_modulus_gpa": 50.86, "shear_modulus_gpa": 29.764, "failures": [], "structure_from_the_learned_potential": {"cubic_cell_side_angstrom": 11.344, "positions_angstrom": {"B": [[0.509, 5.352, 2.714], [7.478, 1.34, 4.68], [6.393, 0.103, 8.123], [8.626, 4.08, 0.258], [7.608, 8.744, 6.214], [10.653, 10.858, 9.854], [5.259, 0.937, 6.592], [9.94, 9.985, 3.425]], "N": [[6.598, 0.52, 3.876], [10.312, 0.671, 8.961], [7.706, 1.291, 1.486], [5.223, 9.434, 11.194], [9.418, 10.077, 9.93], [9.143, 4.147, 3.89], [4.938, 4.16, 4.924], [5.295, 6.631, 4.131], [8.071, 6.705, 2.732], [9.845, 11.327, 2.921], [6.595, 4.699, 2.601], [8.103, 3.318, 10.712], [6.777, 9.863, 2.199], [8.953, 8.488, 6.708], [10.425, 10.115, 4.802], [0.606, 4.148, 3.487]], "O": [[2.443, 3.129, 5.153], [9.095, 4.801, 1.224], [0.936, 5.633, 1.418], [7.133, 8.654, 9.495], [4.455, 2.454, 3.31], [2.53, 10.762, 5.942], [7.206, 2.649, 4.97], [5.851, 1.342, 7.74], [2.287, 10.803, 8.526], [5.681, 11.027, 6.208], [6.511, 8.214, 6.84], [3.796, 8.458, 6.257], [2.231, 9.103, 4.064], [9.635, 8.87, 2.761], [8.616, 0.815, 5.262], [3.312, 9.879, 1.736], [3.992, 4.9, 2.509], [3.209, 7.312, 2.524], [9.467, 7.484, 9.293], [11.068, 3.334, 8.33], [11.199, 7.794, 6.913], [2.498, 5.743, 4.591], [1.106, 8.486, 1.685], [10.222, 2.467, 2.185], [11.271, 6.523, 3.211], [7.373, 9.463, 5.063], [9.299, 3.54, 6.444], [0.491, 4.613, 6.148], [10.213, 7.3, 0.896], [0.116, 10.227, 7.095], [5.009, 6.178, 6.831], [5.136, 0.439, 1.308], [5.812, 7.341, 1.49], [7.722, 11.103, 7.827], [7.606, 0.806, 10.001], [1.334, 1.618, 9.721], [4.312, 1.603, 5.921], [8.042, 8.318, 0.4], [9.718, 1.129, 0.165], [10.843, 1.906, 4.632], [5.551, 10.644, 8.832], [9.888, 5.681, 7.616], [0.96, 1.285, 7.176], [0.516, 10.592, 10.422], [4.712, 8.143, 8.705], [3.118, 11.322, 10.956], [4.646, 9.898, 4.273], [7.277, 5.208, 5.648]], "Si": [[1.868, 0.091, 9.964], [3.326, 9.573, 5.174], [8.205, 3.9, 5.318], [4.977, 7.78, 7.141], [8.714, 0.062, 9.057], [4.199, 10.649, 0.617], [5.666, 5.549, 5.485], [6.316, 8.828, 1.038], [0.199, 1.802, 8.543], [3.679, 6.149, 3.516], [3.993, 2.764, 4.897], [6.344, 6.473, 2.753], [10.038, 0.476, 4.569], [8.941, 7.823, 1.78], [2.496, 8.749, 2.504], [6.118, 10.452, 4.71], [5.608, 9.211, 9.548], [9.429, 1.107, 1.762], [1.492, 11.084, 7.133], [0.259, 7.126, 1.695], [6.551, 0.192, 2.162], [5.15, 3.944, 3.178], [8.297, 4.981, 2.673], [9.818, 7.288, 7.684], [8.155, 1.716, 11.202], [1.532, 4.438, 4.91], [10.527, 9.183, 6.255], [10.571, 3.161, 3.589], [8.619, 8.612, 10.091], [10.568, 4.304, 7.128]]}}, "structure_relaxed_by_dft": {"cubic_cell_side_angstrom": 11.354, "positions_angstrom": {"B": [[0.499, 5.354, 2.717], [7.483, 1.339, 4.682], [6.411, 0.11, 8.15], [8.68, 4.083, 0.255], [7.611, 8.757, 6.229], [10.671, 10.865, 9.872], [5.258, 0.944, 6.609], [9.957, 9.985, 3.436]], "N": [[6.608, 0.516, 3.878], [10.322, 0.67, 8.972], [7.721, 1.289, 1.495], [5.231, 9.443, 11.2], [9.433, 10.081, 9.937], [9.146, 4.148, 3.893], [4.938, 4.166, 4.924], [5.296, 6.626, 4.124], [8.069, 6.705, 2.725], [9.872, 11.329, 2.93], [6.597, 4.695, 2.594], [8.174, 3.298, 10.73], [6.79, 9.869, 2.193], [8.958, 8.505, 6.722], [10.442, 10.124, 4.817], [0.596, 4.15, 3.485]], "O": [[2.438, 3.133, 5.148], [9.115, 4.808, 1.237], [0.934, 5.653, 1.421], [7.146, 8.661, 9.502], [4.464, 2.45, 3.329], [2.531, 10.778, 5.938], [7.212, 2.65, 4.98], [5.869, 1.342, 7.755], [2.296, 10.828, 8.526], [5.673, 11.047, 6.203], [6.508, 8.231, 6.848], [3.8, 8.472, 6.256], [2.228, 9.12, 4.061], [9.645, 8.867, 2.778], [8.624, 0.816, 5.264], [3.318, 9.884, 1.73], [3.999, 4.907, 2.509], [3.208, 7.325, 2.526], [9.48, 7.492, 9.301], [11.072, 3.338, 8.331], [11.21, 7.812, 6.927], [2.49, 5.747, 4.58], [1.097, 8.497, 1.692], [10.22, 2.46, 2.193], [11.258, 6.531, 3.216], [7.373, 9.471, 5.072], [9.299, 3.548, 6.45], [0.484, 4.617, 6.146], [10.207, 7.322, 0.895], [0.121, 10.248, 7.107], [5.008, 6.189, 6.83], [5.145, 0.43, 1.308], [5.817, 7.343, 1.48], [7.735, 11.116, 7.837], [7.616, 0.782, 10.029], [1.332, 1.622, 9.726], [4.305, 1.627, 5.962], [8.039, 8.331, 0.403], [9.739, 1.093, 0.173], [10.854, 1.908, 4.641], [5.566, 10.65, 8.839], [9.896, 5.691, 7.616], [0.957, 1.294, 7.177], [0.527, 10.607, 10.442], [4.716, 8.153, 8.71], [3.13, 11.324, 10.954], [4.649, 9.908, 4.269], [7.276, 5.215, 5.646]], "Si": [[1.874, 0.096, 9.97], [3.327, 9.587, 5.172], [8.208, 3.907, 5.319], [4.979, 7.789, 7.145], [8.731, 0.056, 9.068], [4.207, 10.656, 0.612], [5.663, 5.556, 5.487], [6.319, 8.834, 1.033], [0.193, 1.807, 8.549], [3.678, 6.158, 3.513], [3.993, 2.771, 4.914], [6.344, 6.473, 2.745], [10.05, 0.473, 4.58], [8.936, 7.839, 1.791], [2.494, 8.761, 2.502], [6.121, 10.464, 4.713], [5.617, 9.213, 9.555], [9.444, 1.091, 1.77], [1.498, 11.106, 7.134], [0.243, 7.141, 1.699], [6.561, 0.191, 2.166], [5.151, 3.943, 3.18], [8.299, 4.982, 2.676], [9.827, 7.298, 7.689], [8.179, 1.703, 11.219], [1.525, 4.441, 4.906], [10.532, 9.205, 6.277], [10.575, 3.159, 3.593], [8.632, 8.62, 10.102], [10.573, 4.309, 7.13]]}}, "notes_on_the_results": {"known_limit": "Over the 6 cells of amorphous Si₇₉B₂₁ oxynitride with 24% N, 7 of the 47 B atoms have only two neighbours. The learned potential's fast quench often leaves such atoms, so boron's coordination here, and the properties that depend on it, needn't be a real glass's."}, "run_times": ["melt and quench on the learned potential PET-MAD-S 1.6 (with VASP's single points, to correct its pressure), 6 runs (97 to 105 atoms): 6,856 to 9,056 s each on 4 vCPUs (AMD EPYC).", "r²SCAN+rVV10 relaxation in VASP, 6 runs (97 to 105 atoms): 267 to 543 s each on 16 vCPUs (AMD EPYC, Intel Xeon).", "r²SCAN response to a field in VASP, 4 runs (97 to 105 atoms): 976 to 1,589 s each on 16 vCPUs (AMD EPYC, Intel Xeon).", "r²SCAN response to a field in VASP (again, by damped steps, as the Born charges had missed their sum rule), 2 runs (102 to 105 atoms): 1,677 to 2,331 s each on 16 vCPUs (AMD EPYC).", "r²SCAN+rVV10 force constants in VASP, 4 runs (97 to 105 atoms): 441 to 507 s each on 16 vCPUs (AMD EPYC, Intel Xeon).", "r²SCAN+rVV10 elastic constants in VASP, 6 runs (97 to 105 atoms): 582 to 1,439 s each on 16 vCPUs (AMD EPYC, Intel Xeon).", "HSE06 levels in VASP, 4 runs (97 to 105 atoms): 99 to 274 s each on 16 vCPUs (AMD EPYC, Intel Xeon).", "r²SCAN optical spectrum in VASP, 4 runs (97 to 105 atoms): 324 to 706 s each on 16 vCPUs (AMD EPYC, Intel Xeon)."]}